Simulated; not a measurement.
{"formula": "Ba2SnBi4", "space_group": "I4/mmm", "property": "relaxed structure and formation energy", "method": {"name": "r²SCAN+rVV10", "program": "our DFT code"}, "notes": ["A learned potential took the relaxation's first steps, and DFT finished it. No distortion of lower symmetry was looked for, except any that an order of spins or orbitals brings, so the crystal may be unstable against one.", "The values with spin–orbit coupling rest on a further run, with no atom moved. All the others leave it out. In our tests on six compounds, our DFT code and VASP differed by 0.01 eV per atom on average in the coupling's effect on the formation energy.", "The hull is built from a list of measured and predicted phases of these elements, in the same method. Most of those were relaxed by a learned potential and then loosely by DFT, which in a few left the potential's cell as it was.", "Without spin–orbit coupling, which lowers free atoms of Tl, Pb, Bi and Po, the cohesive energy is too high.", "The states at the Fermi level are averaged over about 0.1 eV.", "The formation energy is relative to bcc Ba, grey Sn and rhombohedral Bi.", "Our list of phases has no other structure of this formula, so none was compared."], "values": {"formation_energy_eV_per_atom": -0.569, "energy_above_hull_meV_per_atom": 131, "cohesive_energy_eV_per_atom": 3.16, "band_gap_eV": 0.0, "states_at_fermi_level_per_eV_per_atom": 0.51, "unenhanced_sommerfeld_coefficient_mJ_per_K2_per_mol_of_atoms": 1.2, "density_g_per_cm3": 8.03, "volume_Å3_per_atom": 36.31, "magnetic_order": "none", "formation_energy_with_spin_orbit_eV_per_atom": -0.594, "band_gap_with_spin_orbit_eV": 0.0, "states_at_fermi_level_with_spin_orbit_per_eV_per_atom": 0.51, "dimensions_of_bonding": 3, "is_polar": false, "nearest_neighbours_Å": {"Ba–Sn": 3.45, "Bi–Bi": 3.45}, "neighbours": {"Ba": "2 Sn at 3.45 Å and 8 Bi at 3.62 Å", "Sn": "4 Ba at 3.45 Å and 8 Bi at 3.62 Å [cuboctahedron]", "Bi": "4 Bi at 3.45 Å, 2 Sn at 3.62 Å and 4 Ba at 3.62 Å"}, "lowest_mixture_of_other_formulas": [{"formula": "BaBi2", "space_group": "P2_1/m", "share_of_atoms": 0.857, "formation_energy_eV_per_atom": -0.817, "structure_is_by_analogy": true}, {"formula": "Sn", "share_of_atoms": 0.143}], "energy_above_that_mixture_meV_per_atom": 131}, "structure": {"cell": {"a": 6.895, "c": 10.693}, "sites": [["Ba", "4c", 0, 0.5, 0], ["Sn", "2a", 0, 0, 0], ["Bi", "8f", 0.25, 0.25, 0.25]], "relaxed_in": "r²SCAN+rVV10", "before_relaxation": {"source": "a calculated one from the Alexandria database", "space_group": "I4/mmm", "cell": {"a": 6.953, "c": 10.924}, "sites": [["Ba", "4c", 0, 0.5, 0], ["Sn", "2a", 0, 0, 0], ["Bi", "8f", 0.25, 0.25, 0.25]]}}, "notes_on_the_results": {"notes": ["No lower state came from starting with parallel or opposed spins."], "on_the_method": {"known_error": "On compounds with a large volume per atom in our tests, it missed measured formation enthalpies by 0.06 eV per atom and volumes by 1.7% on average. Its competing phases and elements may have used any of our builds. Put on one zero, their energies agreed within 0.13 meV per atom in nine of ten, but about one magnetic run in fifty ended in another state."}}, "run_times": {"relaxation_and_ground_state": ["The learned potential PET-MAD, first guess at the structure, which DFT may not use (7 atoms): 8 s on 4 vCPUs (AMD EPYC).", "Our DFT code, r²SCAN+rVV10 single point, 5 runs (7 atoms): from 11 s (5×5×5 k-mesh, light settings) to 25 s (5×5×5 k-mesh, spin-polarised, light settings) on 4 vCPUs (Intel Xeon), summing to 93 s.", "Our DFT code, r²SCAN+rVV10 single point, 2 runs (14 atoms, 64 k-points, spin-polarised, light settings): 7 s each on 16 vCPUs.", "Our DFT code, r²SCAN+rVV10 relaxation, 2 runs (7 atoms): 6 s (144 k-points, 4 steps) and 8 s (7×7×7 k-mesh, 5 steps) on 16 vCPUs (AMD EPYC).", "Our DFT code, r²SCAN+rVV10 single point with band energies (7 atoms, 200 k-points, bands at 90 k-points): 7 s on 16 vCPUs (AMD EPYC).", "Our DFT code, r²SCAN+rVV10 single point with density of states (7 atoms, 75 k-points, 600-point k-mesh for the density of states): 38 s on 4 vCPUs (Intel Xeon).", "Our DFT code, r²SCAN+rVV10+SOC single point with density of states (7 atoms, 75 k-points, 600-point k-mesh for the density of states): 11 s on 16 vCPUs (AMD EPYC).", "Together these used 22 vCPU-minutes."]}}